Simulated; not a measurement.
{"formula": "Sr2SnS3F2", "space_group": "Pnma", "property": "relaxed structure and ground state", "method": {"name": "vdW-DF2", "program": "VASP 6.6.1", "in_general": "The crystal is relaxed with density functional theory in VASP, a plane-wave PAW code, using vdW-DF2, a nonlocal van der Waals functional, with spin. DFT starts from a learned potential's guess (PET-MAD or PET-OMat) where that lies near the starting structure, and from the starting structure too where the guess goes far. A few collinear magnetic orders are tried wherever a moment survives, and the relaxation keeps the starting symmetry unless such an order lowers it. All this is at 0 K, for perfectly ordered crystals, without zero-point energy, spin–orbit coupling or a Hubbard U. VASP gives the energies, forces and stresses, and our own optimiser moves the atoms and the cell, with the stress corrected for the finite cutoff."}, "caution": "Some of these results are doubtful; see the notes after them.", "values": {"volume_Å3_per_atom": 22.61, "density_g_per_cm3": 3.93, "formation_energy_eV_per_atom": -2.395, "band_gap_eV": 1.65, "least_direct_gap_eV": 1.65, "magnetic_order": "none"}, "structure": {"cell": {"a": 6.108, "b": 19.434, "c": 6.095}, "sites": [["Sr", "8d", 0.2472, 0.0729, -0.002], ["Sn", "4c", 0.3379, 0.25, 0.5664], ["S", "4c", 0.2485, 0.25, -0.0247], ["S", "8d", 0.257, 0.6316, -0.014], ["F", "8d", 0.0007, 0.5001, 0.2522]], "relaxed_in": "vdW-DF2", "starting_structure": "a measured one from the Crystallography Open Database", "before_relaxation": {"space_group": "Pnma", "cell": {"a": 5.936, "b": 18.842, "c": 5.949}, "sites": [["Sr", "8d", 0.247, 0.0736, 0.002], ["Sn", "4c", 0.335, 0.25, 0.553], ["S", "4c", 0.245, 0.25, 0.001], ["S", "8d", 0.246, 0.6338, 0.006], ["F", "8d", 0.027, 0.503, 0.232]]}}, "measured": ["Measured at an unlisted temperature: a = 5.936 Å, b = 18.842 Å and c = 5.949 Å (Inorganic Chemistry 45, 917, 2006; COD 4343867). The relaxed volume is 8.7% larger. In the measured cell, the relaxed fractional coordinates put every atom within 0.21 Å of its measured place."], "notes_on_the_results": {"notes": ["Relaxed Sr₂SnS₃F₂: space group Pnma, 32 atoms in the primitive cell, 22.61 Å³ per atom, 3.93 g/cm³", "Neighbours: Sr has 4 F (2 at 2.57 and 2 at 2.59 Å) and 5 S at 3.19 to 3.44 Å [1 more S at 3.98 Å]. Sn has 4 S (2 at 2.42, 1 at 2.52 and 1 at 2.55 Å) [SnS₄, with angles of 98, 103, 108 and 143°]. S1 has 2 Sn at 2.52 and 2.55 Å (97° apart) and 2 Sr at 3.44 Å. S2 has 1 Sn at 2.42 Å and 4 Sr at 3.19 to 3.32 Å. F has 4 Sr (2 at 2.57 and 2 at 2.59 Å). The shortest Sn–Sn distance is 3.79 Å.", "This relaxation began from a learned potential's guess, far from the starting structure, from which the calculation couldn't be completed.", "Formation energy: −2.395 eV per atom, from fcc Sr (space group Fm-3m), grey Sn (space group Fd-3m), orthorhombic S₈ (space group Fddd) and F₂ molecules.", "Magnetism: no moments survive from a start with parallel spins.", "Band gap (vdW-DF2): 1.65 eV, direct, at Γ."]}, "run_times": {"this_calculation": ["The learned potential PET-MAD, first guess at the structure, which DFT may not use (32 atoms): 13 s on 4 vCPUs (Intel Xeon).", "VASP, vdW-DF2 single point, 2 runs (32 atoms): 3.0 min (9 k-points, spin-polarised, light settings) and 11 min (32 k-points) on 32 vCPUs (AMD EPYC).", "The learned potential PET-OMat, finite-difference Hessian to precondition DFT's relaxation (32 atoms): 10 s on 4 vCPUs (Intel Xeon).", "VASP, vdW-DF2 relaxation (32 atoms, 9 k-points, 4 steps): 7.7 min on 32 vCPUs (Intel Xeon).", "VASP, vdW-DF2 single point, with its SCF unconverged, 2 runs (32 atoms, 9 k-points, spin-polarised, light settings): 11 to 18 min each on 32 vCPUs (AMD EPYC).", "VASP, check of an input that wasn't run, unfinished: 2 s on 32 vCPUs (Intel Xeon).", "VASP, vdW-DF2 single point with band energies (32 atoms, 12 k-points, bands at 52 k-points): 18 min on 32 vCPUs (AMD EPYC).", "Together these used 36 vCPU-hours."]}}